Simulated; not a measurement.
{"material": "amorphous ZrO₂", "defect": "Fe in place of Zr", "method": "These results are calculated by density functional theory, in the hybrid HSE06 unless a key names another functional. The film is modelled by 6 periodic cells, with no surface, which were chosen from 12 for a low energy and a wide gap. First the learned potential PET-MAD-S 1.6 quenched them from the melt at about 70 K/ps, with springs to keep hot anions from pairing. r²SCAN then aged each by keeping whichever of over 100 local disturbances lowered it, and r²SCAN+rVV10 relaxed it to zero stress. Plain r²SCAN then relaxed its atoms once more. Each site is a random Zr atom of a cell. The film only relaxes about the defect, and isn't melted or annealed with it, so an impurity that was there during growth may be bonded otherwise. Our plane-wave PAW DFT code relaxed each charge at fixed volume and spin, first in r²SCAN (500 eV) from distorted starts and from the neighbouring charges' structures, and then in HSE06 (450 eV) from the best of those, and at some sites also from the bond that two holes make in the cell with nothing added, at Γ. Spin–orbit coupling and zero-point motion are left out. Charged cells have Kumagai and Oba's correction, and vertical levels that of Gake et al., both in our own code, with the film's dielectric constants from perturbation theory in r²SCAN, at Γ in one to three of its cells. A carrier that is trapped away from the defect gets a point charge of its own, even in a neutral cell. Where such a neutral has one pair and no spin, the defect's point charge is shifted by the dipole of the ions' moves. With a distant carrier the correction is rough, and can be off by more than the error stated below.", "known_error": "In our tests, mostly on vacancies, H and main-group guests in oxides and nitrides, a site's thermodynamic level in HSE06 moved by 0.05 eV in VASP at the same structures (root mean square), by 0.2 in a cell four times as large, and by 0.2 with 60% more starts, which moved a mean of six sites by 0.1. Most hardly moved, and a few by 1 eV or more. Those starts moved HSE06's vertical levels by 0.4 eV, and formation energies in both HSE06 and r²SCAN by 0.2, apart from two sites in Si₃N₄. Where we compared them, HSE06's gaps of such cells lay from about 1.5 eV under measured ones (SiO₂ and AlN) to about 1 over (Nb₂O₅), so whether a level near an edge is in a real film's gap isn't settled.", "check_against_measurements": "In HSE06, eleven vertical levels in amorphous oxides were 0.9 eV from measured absorption, photoemission and detrapping energies (root mean square), which misses our bar of 0.6, though an absorption also has the attraction that these leave out. The error in a change was 1.2 eV, against 2.1 for predicting none. HSE06's thermodynamic levels in two silicate glasses failed against redox potentials in melts: under 80% of pairs were in order, and changes were worse than predicting none. A melt compensates each charge and these cells don't, and the errors follow the defect's charge, by about 1 eV for each unit.", "definitions": "A level is the Fermi level at which two relaxed charges are equal in energy, whatever barrier lies between them. A vertical level keeps the atoms of its first charge, and has no attraction between electron and hole. Each method's edges are its own highest filled and lowest empty levels of the same cell with nothing added. They can be tail states, and they and the film's own traps can lie on the miscoordinated atoms that a fast quench leaves. U is the level at which a charge gains an electron less that at which it loses one. It is given only at sites where every carrier is on or beside the defect, and the spin on the Fe changes in both steps with no bond between anions made or broken, so its mean needn't be the difference of the mean levels. A carrier counts as spread if under about half of it lies in a sphere of 15 atoms' volume. So small a cell can't hold a shallow, hydrogen-like state. A state with no unpaired electron is spin-restricted. Each method has its own state of each charge, which is the lowest that it found before any correction, except that one with a spread carrier has to be 0.7 eV lower to count, and one with a carrier trapped elsewhere 0.5 eV. Charges that weren't tried can be lower, as the film itself can trap further carriers. A bond is any contact within 0.45 Å of the covalent radii's sum that no third atom bridges at over 80°. But two cations, or two anions, that have two N or O neighbours in common count as bonded only if they share a filled orbital near the gap. Formation energies have the Fermi level at the method's own valence edge, and exchange atoms with bcc Fe and ω-Zr. They leave out what the glass itself gained, where undoing the defect shows a gain. If the Fe held all the change, its formal valence would be the charge plus 4. An atom's spin or share is that in its Voronoi cell. Where a state lists contacts between the film's cations, two that have an N or O neighbour in common appear only if they share a filled orbital near the gap. A real bond can be missing from that list.", "charges_tried": ["+1", "0", "−1", "−2", "−3"], "site": "5 of 6", "place_angstrom": [6.09, 0.3, 7.6], "bonds_of_the_Zr_that_was_there_in_r2scan": "O at 1.99, O at 2.02, O at 2.08, O at 2.08, O at 2.11 Å", "the_host_cells_atoms_by_number_of_bonds_in_r2scan": {"O": {"2": 2, "3": 42, "4": 27, "5": 1}, "Zr": {"5": 1, "6": 13, "7": 16, "8": 6}}, "structure_before_relaxing_made_from_the_r2scan_host": {"lattice_angstrom": [[11.204, 0.225, 0.148], [0.222, 10.818, -0.21], [0.147, -0.21, 11.094]], "positions_angstrom": {"O1": [10.89, 10.2, 6.5], "O2": [0.36, 4.47, 8.98], "O3": [2.7, 1.7, 4.26], "O4": [1.97, 10.28, 7.81], "O5": [10.08, 2.82, 10.54], "O6": [5.48, 2.83, 4.78], "O7": [5.04, 0.45, 3.21], "O8": [6.17, 8.89, 4.09], "O9": [1.92, 9.09, 10.5], "O10": [4.14, 3.15, 9.76], "O11": [0.84, 1.11, 2.37], "O12": [7.77, 1.85, 2.73], "O13": [2.63, 1.55, 0.39], "O14": [1.19, 3.8, 0.32], "O15": [4.67, 7.08, 9.78], "O16": [3.24, 2.9, 6.46], "O17": [1.28, 7.68, 4.29], "O18": [2.52, 5.21, 7.84], "O19": [7.47, 0.06, 6.06], "O20": [2.7, 5.44, 1.47], "O21": [10.28, 1.81, 4.56], "O22": [6.87, 7.38, 0.7], "O23": [0.3, 4.13, 6.04], "O24": [10.19, 2.56, 7.76], "O25": [10.8, 9.93, 1.43], "O26": [4.38, 7.54, 1.71], "O27": [7.12, 6.85, 3.22], "O28": [11.03, 7.25, 10.78], "O29": [4.79, 0.23, 5.97], "O30": [9.69, 4.94, 4.52], "O31": [9.7, 10.87, 9.05], "O32": [9.7, 5.46, 0.85], "O33": [10.07, 2.91, 2.05], "O34": [9.14, 7.84, 1.9], "O35": [2.51, 10.11, 5.38], "O36": [2.15, 5.13, 4.26], "O37": [9.0, 8.88, 10.55], "O38": [9.23, 0.97, 0.76], "O39": [6.36, 2.26, 7.9], "O40": [8.51, 8.19, 6.68], "O41": [6.8, 10.05, 9.03], "O42": [8.43, 10.26, 3.4], "O43": [9.81, 7.74, 4.38], "O44": [4.18, 0.34, 8.48], "O45": [7.2, 5.64, 5.64], "O46": [0.42, 6.78, 6.59], "O47": [3.89, 7.79, 4.62], "O48": [4.35, 9.53, 10.66], "O49": [1.83, 1.82, 8.64], "O50": [10.95, 10.18, 3.94], "O51": [1.6, 7.66, 1.62], "O52": [2.91, 10.03, 2.82], "O53": [8.48, 4.42, 7.31], "O54": [7.82, 2.66, 5.45], "O55": [4.72, 5.53, 3.45], "O56": [4.66, 5.13, 5.95], "O57": [5.74, 7.42, 6.9], "O58": [7.32, 7.23, 9.29], "O59": [0.99, 1.46, 6.32], "O60": [2.79, 7.69, 7.61], "O61": [0.53, 0.34, 10.2], "O62": [7.14, 1.96, 10.75], "O63": [0.31, 8.46, 8.47], "O64": [6.81, 9.99, 0.74], "O65": [9.6, 6.25, 8.82], "O66": [7.54, 4.67, 2.09], "O67": [2.15, 6.25, 10.26], "O68": [5.98, 4.94, 8.21], "O69": [3.77, 3.03, 2.38], "O70": [11.19, 6.23, 2.79], "O71": [7.97, 4.44, 10.28], "O72": [5.27, 4.54, 0.44], "Zr73": [6.42, 3.89, 6.37], "Zr74": [3.07, 7.94, 0.08], "Zr75": [6.74, 1.24, 4.27], "Zr76": [5.82, 5.89, 1.76], "Zr77": [6.13, 8.51, 10.31], "Zr78": [9.62, 4.12, 9.04], "Zr79": [8.42, 3.24, 0.89], "Zr80": [3.2, 1.03, 2.34], "Zr81": [0.26, 2.06, 0.53], "Zr82": [7.96, 0.06, 10.62], "Zr83": [11.11, 0.8, 8.26], "Zr84": [11.08, 8.49, 2.81], "Zr85": [0.84, 6.49, 8.65], "Zr86": [8.92, 6.85, 10.73], "Zr87": [10.99, 9.47, 10.43], "Zr88": [6.07, 3.49, 9.68], "Zr89": [9.68, 0.8, 2.75], "Zr90": [4.27, 6.28, 7.85], "Zr91": [3.67, 3.69, 4.51], "Zr92": [0.67, 5.75, 0.69], "Zr93": [7.34, 8.83, 2.36], "Zr94": [0.93, 0.61, 4.47], "Zr95": [1.55, 3.49, 7.53], "Zr96": [9.26, 9.5, 5.44], "Zr97": [7.84, 6.55, 7.5], "Zr98": [3.29, 3.73, 0.51], "Zr99": [2.96, 0.88, 6.88], "Zr100": [2.69, -0.08, 9.9], "Zr101": [9.7, 3.31, 5.79], "Zr102": [1.42, 8.63, 6.53], "Zr103": [9.01, 5.92, 2.86], "Zr104": [5.75, 6.85, 4.9], "Zr105": [2.85, 6.77, 3.14], "Zr106": [4.32, 9.78, 4.24], "Zr107": [0.25, 5.83, 4.84], "Fe108": [6.09, 0.3, 7.6]}}, "gap_in_hse06_ev": 5.26, "gap_in_r2scan_ev": 4.09, "levels": [{"charges": "+1/0", "above_valence_edge_in_hse06_ev": 2.04, "below_conduction_edge_in_hse06_ev": 3.22, "above_valence_edge_in_r2scan_ev": 0.48, "notes_on_hse06": ["Here a carrier lies mainly on the film's atoms beyond the defect's first neighbours at charge +1, in a trap that the film has anyway or that the defect made."]}, {"charges": "0/−1", "above_valence_edge_in_hse06_ev": 0.68, "below_conduction_edge_in_hse06_ev": 4.57, "above_valence_edge_in_r2scan_ev": 0.62}, {"charges": "−1/−2", "above_valence_edge_in_hse06_ev": 3.08, "below_conduction_edge_in_hse06_ev": 2.18, "above_valence_edge_in_r2scan_ev": 2.69}, {"charges": "−2/−3", "above_valence_edge_in_hse06_ev": 5.17, "below_conduction_edge_in_hse06_ev": 0.09, "above_valence_edge_in_r2scan_ev": 4.02}, {"charges": "+1/−1", "above_valence_edge_in_hse06_ev": 1.36, "below_conduction_edge_in_hse06_ev": 3.9, "above_valence_edge_in_r2scan_ev": 0.55, "notes_on_hse06": ["Here a carrier lies mainly on the film's atoms beyond the defect's first neighbours at charge +1, in a trap that the film has anyway or that the defect made."]}], "vertical_levels": [{"from_charge": "0", "to_charge": "−1", "above_valence_edge_in_hse06_ev": 2.17, "below_conduction_edge_in_hse06_ev": 3.09}, {"from_charge": "−1", "to_charge": "−2", "above_valence_edge_in_hse06_ev": 4.18, "below_conduction_edge_in_hse06_ev": 1.08}, {"from_charge": "−2", "to_charge": "−1", "above_valence_edge_in_hse06_ev": 1.93, "below_conduction_edge_in_hse06_ev": 3.33}, {"from_charge": "−3", "to_charge": "−2", "above_valence_edge_in_hse06_ev": 3.55, "below_conduction_edge_in_hse06_ev": 1.71}], "u_by_charge_in_hse06_ev": {"−1": 2.39, "−2": 2.09}, "states_in_hse06": [{"charge": "+1", "unpaired_electrons": 5, "carriers": "some trapped elsewhere in the film", "lowest_of_the_charges_tried_at_fermi_levels": "below 1.36 eV", "formation_energy_in_r2scan_ev": 7.0, "correction_included_in_hse06_ev": 0.05, "bonds_of_the_added_Fe": "O at 1.94, O at 1.99, O at 2.01, O at 2.02, O at 2.10 Å", "new_bonds_between_anions": ["O9–O63 at 1.44 Å"], "atoms_with_most_spin": [{"atom": "Fe108", "spin": 4.29}, {"atom": "O39", "spin": 0.17, "from_the_added_atom_angstrom": 1.9, "bonds": "Fe at 1.94, Zr at 2.13, Zr at 2.21 Å"}, {"atom": "O19", "spin": 0.13, "from_the_added_atom_angstrom": 2.0, "bonds": "Fe at 2.02, Zr at 2.09, Zr at 2.25 Å"}, {"atom": "O29", "spin": 0.12, "from_the_added_atom_angstrom": 2.0, "bonds": "Fe at 2.01, Zr at 2.10, Zr at 2.12, Zr at 2.64 Å"}], "trapped_pairs": [{"what": "two holes, in a new bond", "mainly_on": [{"atom": "O9", "from_the_added_atom_angstrom": 5.6, "bonds": "O at 1.44, Zr at 2.28, Zr at 2.31, Zr at 2.32 Å"}, {"atom": "O63", "from_the_added_atom_angstrom": 6.2, "bonds": "O at 1.44, Zr at 2.21, Zr at 2.23, Zr at 2.52 Å"}]}], "other_minima": [{"uncorrected_energy_over_this_in_hse06_ev": 1.18, "unpaired_electrons": 5}, {"uncorrected_energy_over_this_in_hse06_ev": 1.18, "unpaired_electrons": 3}, {"uncorrected_energy_over_this_in_hse06_ev": 1.31, "unpaired_electrons": 3}, {"uncorrected_energy_over_this_in_hse06_ev": 1.32, "unpaired_electrons": 5}, {"uncorrected_energy_over_this_in_hse06_ev": 1.57, "unpaired_electrons": 3, "carriers": "on or beside the defect"}, {"uncorrected_energy_over_this_in_hse06_ev": 1.63, "unpaired_electrons": 5, "carriers": "on or beside the defect"}, {"uncorrected_energy_over_this_in_hse06_ev": 2.08, "unpaired_electrons": 3, "carriers": "on or beside the defect"}], "unpaired_electrons_tried_in_either_method": [1, 3, 5], "starts": {"HSE06": 8, "r²SCAN": 16}, "largest_force_ev_per_angstrom": 0.021, "relaxed_positions_of_atoms_that_moved_over_0.15_angstrom": {"O1": [10.92, 10.1, 6.67], "O9": [1.81, 8.84, 9.88], "O10": [4.09, 3.32, 9.72], "O18": [2.38, 5.31, 7.81], "O23": [0.22, 4.26, 6.18], "O38": [9.12, 0.77, 0.78], "O46": [0.41, 6.98, 6.71], "O48": [4.11, 9.41, 10.65], "O60": [3.1, 7.8, 7.29], "O63": [0.86, 8.51, 8.85], "O67": [2.01, 6.2, 10.22], "Zr74": [3.06, 7.75, 0.04], "Zr82": [7.86, 0.04, 10.51], "Zr85": [0.63, 6.3, 8.66], "Zr87": [10.84, 9.57, 10.64], "Zr102": [1.61, 8.67, 6.46]}}, {"charge": "0", "unpaired_electrons": 4, "carriers": "on or beside the defect", "formation_energy_in_r2scan_ev": 7.49, "bonds_of_the_added_Fe": "O at 1.82, O at 1.87, O at 1.90, O at 1.91, O at 2.00 Å", "atoms_with_most_spin": [{"atom": "Fe108", "spin": 3.54}, {"atom": "O39", "spin": 0.16, "from_the_added_atom_angstrom": 2.0, "bonds": "Fe at 2.00, Zr at 2.12, Zr at 2.18 Å"}], "other_minima": [{"uncorrected_energy_over_this_in_hse06_ev": -0.39, "unpaired_electrons": 6, "carriers": "some trapped elsewhere in the film"}, {"uncorrected_energy_over_this_in_hse06_ev": 0.74, "unpaired_electrons": 4, "carriers": "some trapped elsewhere in the film"}], "unpaired_electrons_tried_in_either_method": [0, 2, 4, 6], "starts": {"HSE06": 4, "r²SCAN": 15}, "largest_force_ev_per_angstrom": 0.029, "relaxed_positions_of_atoms_that_moved_over_0.15_angstrom": {"O12": [7.71, 1.81, 2.87], "O19": [7.31, -0.01, 6.39], "O38": [9.02, 0.94, 0.82], "O41": [6.77, 10.09, 8.87], "O42": [8.37, 10.26, 3.58], "O60": [2.99, 7.77, 7.42], "Fe108": [5.95, 0.26, 7.57]}}, {"charge": "−1", "unpaired_electrons": 5, "carriers": "on or beside the defect", "lowest_of_the_charges_tried_at_fermi_levels": "above 1.36 eV and below 3.08 eV", "formation_energy_in_r2scan_ev": 8.11, "correction_included_in_hse06_ev": 0.18, "bonds_of_the_added_Fe": "O at 1.94, O at 1.96, O at 2.02, O at 2.07, O at 2.07 Å", "atoms_with_most_spin": [{"atom": "Fe108", "spin": 4.28}, {"atom": "O39", "spin": 0.17, "from_the_added_atom_angstrom": 1.9, "bonds": "Fe at 1.94, Zr at 2.13, Zr at 2.20 Å"}, {"atom": "O41", "spin": 0.13, "from_the_added_atom_angstrom": 2.0, "bonds": "Fe at 1.96, Zr at 2.09, Zr at 2.10 Å"}, {"atom": "O19", "spin": 0.12, "from_the_added_atom_angstrom": 2.1, "bonds": "Fe at 2.07, Zr at 2.10, Zr at 2.20 Å"}], "unpaired_electrons_tried_in_either_method": [1, 3, 5], "starts": {"HSE06": 1, "r²SCAN": 12}, "largest_force_ev_per_angstrom": 0.019, "relaxed_positions_of_atoms_that_moved_over_0.15_angstrom": {"O12": [7.78, 1.79, 2.87]}}, {"charge": "−2", "unpaired_electrons": 4, "carriers": "on or beside the defect", "lowest_of_the_charges_tried_at_fermi_levels": "above 3.08 eV and below 5.17 eV", "formation_energy_in_r2scan_ev": 10.8, "correction_included_in_hse06_ev": 0.52, "bonds_of_the_added_Fe": "O at 2.02, O at 2.10, O at 2.12, O at 2.18, O at 2.25 Å", "atoms_with_most_spin": [{"atom": "Fe108", "spin": 3.73}], "unpaired_electrons_tried_in_either_method": [0, 2, 4], "starts": {"HSE06": 1, "r²SCAN": 13}, "largest_force_ev_per_angstrom": 0.043, "relaxed_positions_of_atoms_that_moved_over_0.15_angstrom": {"O3": [2.63, 1.82, 4.17], "O12": [7.8, 1.79, 2.87], "O48": [4.33, 9.55, 10.81], "O52": [2.85, 10.15, 2.94]}}, {"charge": "−3", "unpaired_electrons": 3, "carriers": "on or beside the defect", "lowest_of_the_charges_tried_at_fermi_levels": "above 5.17 eV", "formation_energy_in_r2scan_ev": 14.82, "correction_included_in_hse06_ev": 1.03, "bonds_of_the_added_Fe": "O at 1.89, O at 1.90, O at 2.12 Å", "atoms_with_most_spin": [{"atom": "Fe108", "spin": 3.23}, {"atom": "Zr82", "spin": -0.21, "from_the_added_atom_angstrom": 2.9, "bonds": "O at 2.05, O at 2.07, O at 2.11, O at 2.11, O at 2.23, O at 2.27 Å"}], "other_minima": [{"uncorrected_energy_over_this_in_hse06_ev": 0.02, "unpaired_electrons": 5, "carriers": "some trapped elsewhere in the film"}], "unpaired_electrons_tried_in_either_method": [1, 3, 5], "starts": {"HSE06": 2, "r²SCAN": 15}, "largest_force_ev_per_angstrom": 0.043, "relaxed_positions_of_atoms_that_moved_over_0.15_angstrom": {"O3": [2.62, 1.86, 4.17], "O12": [7.79, 1.62, 3.0], "O19": [7.71, 0.08, 5.84], "O39": [6.3, 2.44, 7.85], "O41": [6.72, 9.9, 9.12], "O42": [8.66, 9.95, 3.3], "O44": [4.1, 0.36, 8.63], "O48": [4.3, 9.52, 10.81], "O52": [2.83, 10.18, 2.96], "O62": [7.07, 1.97, 10.95], "Zr75": [6.66, 1.22, 4.53], "Zr82": [7.9, 0.08, 10.48], "Fe108": [6.16, 0.58, 8.22]}}]}